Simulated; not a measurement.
{"formula": "VIrGe", "space_group": "F-43m", "property": "infrared spectrum", "method": {"name": "r²SCAN, from the harmonic vibrations at Γ and the Born charges", "program": "dft", "known_error": "In our tests of r²SCAN on 200 measured infrared and Raman lines of 41 crystals, half of the frequencies were within 1.6% and nine in ten within 7%, soft ones worst, but no intensity was compared with a measurement."}, "notes": ["By symmetry, the optical modes are 2T2, seen in both Raman and infrared spectra.", "Only a few kinds of bond are examined in naming a mode's motion, so it may also stretch others.", "The lines are at their harmonic, transverse frequencies. Stability away from Γ wasn't calculated. Intensities are areas, averaged over directions and for a mole of the formula as it's written. A relative one has the largest as 100. Only the main shares of the kinetic energy are given.", "The values leave out spin–orbit coupling.", "The remaining notes are on the crystal's structure and ground state.", "In an intermetallic compound, boride, carbide or silicide of a transition metal, the gap in r²SCAN can be too wide as well as too narrow."], "structure": {"cell": {"a": 5.797}, "sites": [["V", "4a", 0, 0, 0], ["Ir", "4c", 0.25, 0.25, 0.25], ["Ge", "4b", 0.5, 0.5, 0.5]], "relaxed_in": "r²SCAN", "starting_structure": "a calculated one from the Alexandria database"}, "values": {"infrared_active_lines": 2, "strongest_line_cm-1": 235, "its_intensity_km_per_mol": 2120, "total_intensity_km_per_mol": 2145, "highest_polar_longitudinal_frequency_cm-1": 290, "lines": [{"frequency_cm-1": 219, "symmetry": "T2", "relative_intensity": 1, "raman_active": true, "kinetic_energy": "Ge 75%", "motion": "stretches Ir–Ge"}, {"frequency_cm-1": 235, "symmetry": "T2", "relative_intensity": 100, "raman_active": true, "kinetic_energy": "V 71%, Ir 27%"}]}, "ground_state": {"method": "r²SCAN", "program": "dft", "energy_above_hull_meV_per_atom": 0, "magnetic_order": "none"}, "notes_on_the_results": {"notes": ["The Born charges, as means over directions and each element's atoms, are 4.87 for V, −6.60 for Ir and 1.73 for Ge. A flat surface's strongest phonon polariton, at which the permittivity is −1, lies at 288 cm⁻¹."]}, "run_times": {"this_property": ["r²SCAN DFPT Γ-point phonons, permittivity and Born charges with their ground state (3 atoms, 432 k-points, further k-points of its own for the field's response): 16 s on 4 vCPUs (AMD EPYC)."]}}